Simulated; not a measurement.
{"formula": "Rb3Np3ZrS8", "space_group": "R-3m", "property": "magnetic ordering temperature, exchange couplings and magnons", "method": {"name": "r²SCAN+rVV10 fit to collinear orders' energies, with a classical Monte Carlo", "program": "The DFT code and UppASD 6.0.2", "known_error": "Our tests had too few crystals with such spins to give its error."}, "notes": ["These values belong to the calculated collinear order, which may well not be the real one, and another order would have others.", "The couplings are from the energies of collinear orders, with the relaxed crystal held. 11 runs were made, in cells of up to 30 atoms. The k-meshes have 24 to 50 points.", "The Curie–Weiss temperature is much rougher than an ordering temperature, and can have the wrong sign where couplings compete.", "With the same couplings, quantum spins S would have mean-field and Curie–Weiss temperatures (S + 1)/S times as large as these classical ones.", "The remaining notes are on the crystal's structure and ground state.", "A partly filled 5f shell has several states in r²SCAN, and a calculation can end in one that is up to 0.1 eV per atom above the lowest, with another gap and another ranking of the magnetic orders.", "The ground state's moments on neptunium are the spins alone, without the orbital moments that spin–orbit coupling brings. The real moments on neptunium, and their order, may be quite different, or they may vanish.", "r²SCAN puts the filled 5f levels of neptunium too high and the empty ones too low, so the real gap may be much wider than r²SCAN's.", "With spin–orbit coupling a gap in r²SCAN+rVV10 is usually too narrow, so it needn't be nearer the real one than the gap without.", "r²SCAN+rVV10 can choose the wrong magnetic order, or give one to a crystal that really has none."], "caution": "Some of these results are doubtful; see the notes after them.", "structure": {"cell": {"a": 8.099, "c": 23.141}, "sites": [["Rb", "9d", 0.5, 0, 0.5], ["Np", "9e", 0.5, 0, 0], ["Zr", "3a", 0, 0, 0], ["S", "6c", 0, 0, 0.2678], ["S", "18h", 0.1555, 0.8445, 0.062]], "relaxed_in": "r²SCAN+rVV10", "starting_structure": "a calculated one from the Alexandria database"}, "values": {"curie_temperature_K": null}, "ground_state": {"method": "r²SCAN+rVV10", "program": "dft", "energy_above_hull_meV_per_atom": 12, "magnetic_order": "ferromagnetic", "kind_of_order_is_decided_in_this_method": false}, "notes_on_the_results": {"notes": ["The fit is too poor for any of the figures below to be given as a value. Such a misfit comes from couplings of more than two spins, from orbitals that are filled differently in different orders, or from longer couplings than could be fitted.", "They are fitted to E = −Σ J e·e over pairs of unit vectors, so a positive J favours parallel spins. There are 5 couplings, out to 8.1 Å, which take in those of longer bonds. Of the couplings, 4 are too small to tell from none, and taken as none. The fit misses the energies by 26 meV per spin, where those energies span 82 meV per spin. The spins are Np 4.0 μB, by the orders' net moments. Spin–orbit coupling is left out, and the functional describes the f moments of Np badly, so what follows may be far from the truth.", "The chief couplings in meV, each with the first atom's number of such neighbours: Np–Np +23.6 (4 at 4.05 Å).", "All of one atom's couplings add up to: Np +94.5 meV.", "In the model this order is stable against every small turn, so no spiral, canting or other order lies lower.", "In a classical Monte Carlo (UppASD) it orders at 145 K, against 366 K in mean field. In one direction its order has next to no stiffness, since its layers or chains are hardly coupled or since couplings cancel, and a lone layer or chain of such spins never quite orders. So the Monte Carlo's figure is only an estimate: the temperature at which the order spreads across the finite sample that was simulated, or across one of its layers. Whether and where the real crystal orders would depend on its anisotropy and on quantum fluctuations, which are left out. The Curie–Weiss temperature is +366 K for these classical spins.", "Magnons, by UppASD's linear spin-wave theory without anisotropy: their band is 71 meV wide, and some spins twist almost freely, at least in one direction, so no stiffness is given for the long waves.", "The remaining notes are on the crystal's structure and ground state.", "The magnetic order is undecided, since the lowest states are too close to rank with confidence.", "The gap depends on the order: in r²SCAN+rVV10 and on the same k-points, another state, with opposed spins and no net moment, has a gap that is 0.09 eV wider."]}, "run_times": {"this_property": ["r²SCAN+rVV10 single point, 10 runs (spin-polarised): from 5.3 min (15 atoms, 50 k-points) to 29 min (30 atoms, 24 k-points) on 16 vCPUs (Intel Xeon), summing to 2.7 h.", "r²SCAN+rVV10 single point (15 atoms, 50 k-points, spin-polarised): 17 min on 4 vCPUs (Intel Xeon).", "UppASD, classical Heisenberg Monte Carlo temperature scan with the model's ground state and spin waves (3 spins and 6 couplings per cell, supercells of some thousands of spins): 32 s on 16 vCPUs (AMD EPYC).", "Together these used 44 vCPU-hours."]}}